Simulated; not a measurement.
{"property": "hyperfine couplings of a paramagnetic defect, as ESR and ENDOR would see them", "host": "diamond", "formula": "C", "defect": "Mg on a site of C next to Sn on a site of C", "symbol": "Mg_C–Sn_C", "charge": 2, "spin_S": "1", "method": "Every coupling is calculated by DFT, and not measured, in the plane-wave PAW program VASP 6.6.1 (a patched build), with the tensors as in Szász, Hornos, Marsman and Gali (Phys. Rev. B 88, 075202). Each is under its method's name: the screened hybrid HSE06; DD-PBE0, an unscreened hybrid with a share of 1/ε∞ = 0.173 of exact exchange (with ε∞ from r²SCAN in our DFT code); the meta-GGA r²SCAN; or the GGA PBEsol. With less exact exchange a trapped carrier tends to spread further. The cell has 216 sites, on r²SCAN's lattice from our DFT code, with the Γ point alone, a cutoff of 405 eV and the PAW files C, Mg_pv and Sn_d_GW. The starting structure and the spin came from an earlier search over sites, shapes and spins, in r²SCAN and HSE06 in our DFT code. HSE06 relaxed it at that spin, aiming at forces under 0.05 eV/Å. Each method was then made self-consistent at that one structure and spin, from HSE06's orbitals. The contact term includes VASP's perturbative term for the core's polarisation at C, which VASP finds with a GGA's potential in every method. It leaves out the frozen core's polarisation at Mg and Sn. The calculation is scalar-relativistic, with no spin–orbit coupling, and so has no g shift and no orbital term. It has no vibrations either. Nuclear spins, moments and abundances are from EasySpin's table, after Stone (IAEA INDC(NDS)-0658 and 0650).", "lab_check": "For nuclei other than transition-metal guests' own, the method passed its check against 73 measured couplings of 45 centres: HSE06's median error in a coupling's size was 7%, with 65 within 30%. DD-PBE0's was 7%, r²SCAN's 10% and PBEsol's 19%. HSE06's median error in 16 measured quadrupole couplings' sizes was 8%, and 58 of 71 centres had the point group of their source's model. Signs weren't checked, and many of the measured values were read from abstracts or from others' tables. Another 8 measured centres have no finished calculation.", "known_error": "In tests in HSE06 on a few centres, the largest coupling of the atom with the most spin changed by up to 7% in a cell twice as large (5 centres, in SiC, AlN, Si₃N₄ and HfO₂), by up to 3% with a higher cutoff and finer grids (9 centres), and by under 1% when relaxed further (10). In the first two of those tests, weaker couplings changed by up to 11% and 6%. All of those were at the Γ point. For five more centres in smaller cells of InGaZnO₄, In₂O₃ and ZnO, three of them at a mean-value point, the higher cutoff and finer grids changed none by over 4%. In narrower gaps the spin reaches further, and the errors are larger: for Se⁺ in Si, in PBEsol, 512 sites on a mesh changed the nearest Si's coupling by about 20%, and a weaker one by over a factor of two. Each PAW file was tested on a few small radicals or free ions, against all-electron X2C in PySCF in the same functional, with the coupling's operator by our own code. Each isotope below has VASP's error in a for the worst test with s-like spin, and for the worst with pure p or d spin, whose a comes from polarisation alone, where there was such a test. Those errors are percentages of the all-electron HSE06 value, and a positive one lies on the side away from zero. With p or d spin, much of r²SCAN's and PBEsol's difference from HSE06 in a is this error in the core's treatment, so b and the atoms' spins compare the functionals more fairly. The field gradients weren't tested in that way. Quadrupole couplings of B, Zn, Ga, Ge and In may be somewhat off. Searching 61 defects again, with three times the random moves, found a lower state at 7 of their 183 stable charges (4%).", "definitions": "Couplings are for H = S·A·I, with the state's whole spin S, and include the sign of the isotope's magnetic moment. The isotropic part a is the contact term. The axial part b is half of the dipolar principal value of largest size, so an axial tensor has a + 2b along its axis and a − b across it. At g = 2, 28.0 MHz splits a line by 1 mT. Vzz is the electric field gradient's principal value of largest size, and η is |Vxx − Vyy|/|Vzz|. In the methods other than HSE06, b and Vzz are from the principal values whose axes lie nearest to HSE06's. An atom's spin is the net spin, in electrons, of all the space that is nearer to it than to any other atom, so a vacancy's is shared among its neighbours. The parts by angular momentum are those within its PAW sphere, which misses much of a diffuse orbital and can take in some of a neighbour's. Places are in Å from the defect's middle. They and the axes are in the Cartesian frame of the primitive cell below. A small v is a vacancy.", "notes": ["In HSE06 12% of the net spin lies on the half of the cell's atoms that are furthest from the defect and from its main spins, so its couplings probably depend on the cell's size."], "structure_in_HSE06": {"in_words": "One Sn lies 0.51 Å from a 4-fold site of C, with 6 C at 2.01 to 2.29 Å and 1 Mg at 2.25 Å. One Mg lies between the sites, with 9 C at 1.82 to 2.05 Å and 1 Sn at 2.25 Å. A 4-fold site of C is empty, 1.04 Å from the Sn and 1.22 Å from the Mg. Those two atoms are 2.25 Å apart.", "atoms_as_element_x_y_z_spin": ["Sn 0.63 -0.63 0.63 0.01", "Mg -0.67 0.67 -0.67 0.03", "C -0.94 0.94 1.17 0.16", "C -0.94 -1.17 -0.94 0.16", "C 1.17 0.94 -0.94 0.16", "C -1.82 -0.13 -1.82 0.01", "C 0.13 1.82 -1.82 0.01", "C -1.82 1.82 0.13 0.01", "C 1.94 -1.94 -0.13 0.23", "C 1.95 0.13 1.94 0.23", "C -0.13 -1.95 1.94 0.23", "C -2.70 0.84 -0.84 0.00", "C -0.84 2.70 -0.84 0.00", "C -0.84 0.84 -2.70 0.00"]}, "spin_on_all_atoms_by_element": {"HSE06": {"C": 1.96, "Mg": 0.03, "Sn": 0.01}, "DD-PBE0": {"C": 1.95, "Mg": 0.03, "Sn": 0.02}, "r²SCAN": {"C": 1.96, "Mg": 0.03, "Sn": 0.01}, "PBEsol": {"C": 1.93, "Mg": 0.03, "Sn": 0.04}}, "isotopes": {"¹¹⁹Sn": {"I": "1/2", "γ/2π_MHz/T": -15.966, "natural_abundance_percent": 8.59, "tests_on_radicals": {"with s-like spin": {"all_electron_a_in_HSE06_MHz": -4108, "VASP's_error_percent": {"HSE06": -2, "r²SCAN": -3, "PBEsol": 4}}, "with pure p spin": {"all_electron_a_in_HSE06_MHz": -1134, "VASP's_error_percent": {"HSE06": -9, "r²SCAN": -22, "PBEsol": 8}}, "VASP's_error_in_b_in_HSE06_percent": 0}}, "²⁵Mg": {"I": "5/2", "γ/2π_MHz/T": -2.608, "Q_barn": 0.199, "natural_abundance_percent": 10.0, "tests_on_radicals": {"with s-like spin": {"all_electron_a_in_HSE06_MHz": -177, "VASP's_error_percent": {"HSE06": 0, "r²SCAN": -6, "PBEsol": 0}}, "VASP's_error_in_b_in_HSE06_percent": 1}}, "¹³C": {"I": "1/2", "γ/2π_MHz/T": 10.708, "natural_abundance_percent": 1.07, "tests_on_radicals": {"with s-like spin": {"all_electron_a_in_HSE06_MHz": 288, "VASP's_error_percent": {"HSE06": 1, "r²SCAN": 9, "PBEsol": 5}}, "with pure p spin": {"all_electron_a_in_HSE06_MHz": 83.2, "VASP's_error_percent": {"HSE06": 5, "r²SCAN": 40, "PBEsol": 19}}, "VASP's_error_in_b_in_HSE06_percent": 3}}}, "about_the_shells": "No symmetry was imposed on the runs. The approximate point group has those of the crystal's operations that keep the nearby atoms within 0.07 Å (0.2 Å in a flexible network, if its bonds match), and the main spins and their couplings within 15%, in HSE06 or on a mesh if one was run. Spins and tensors are averaged over it, since the supercell and its k-point often have less symmetry than the defect. Where they split like nuclei by more than that, the group found is too low. A shell is the nuclei of one element that lie about as far from the defect's middle and whose principal values match within about 5% of the largest, by symmetry or by chance. Its values are their mean, and its place, neighbours and axis are those of one of them. Only the defect's own atoms, those with the most spin and the most strongly coupled are given, and none that lies nearly as close to the defect's image in the next cell. The values are for one frozen structure, whose spin can be gathered on fewer atoms than ESR finds. A real centre that hops or tunnels between like distortions shows their average, and one on another of the host's sites may differ.", "approximate_point_group": "C3v", "shells": [{"nucleus": "¹¹⁹Sn", "count": 1, "role": "the defect's own", "place_Å": "0.63 -0.63 0.63", "from_the_nearest_atom_with_the_most_spin_Å": 2.01, "neighbours": "6 C at 2.01 to 2.29 Å and 1 Mg at 2.25 Å", "spin_on_each_atom": {"HSE06": 0.01, "DD-PBE0": 0.018, "r²SCAN": 0.014, "PBEsol": 0.04}, "spin_in_its_sphere_in_HSE06": {"s": -0.034, "p": -0.016, "d": 0.155, "f": 0.009}, "isotropic_a_MHz": {"HSE06": 889, "DD-PBE0": 743, "r²SCAN": 782, "PBEsol": 367}, "axial_b_MHz": {"HSE06": 18.9, "DD-PBE0": 18.0, "r²SCAN": 17.3, "PBEsol": 15.7}, "principal_values_in_HSE06_MHz": [926, 870, 870], "axis_of_b_in_HSE06": "0.58 -0.58 0.58"}, {"nucleus": "²⁵Mg", "count": 1, "role": "the defect's own", "place_Å": "-0.67 0.67 -0.67", "from_the_nearest_atom_with_the_most_spin_Å": 3.73, "neighbours": "9 C at 1.82 to 2.05 Å and 1 Sn at 2.25 Å", "spin_on_each_atom": {"HSE06": 0.029, "DD-PBE0": 0.029, "r²SCAN": 0.026, "PBEsol": 0.03}, "spin_in_its_sphere_in_HSE06": {"s": -0.001, "p": 0.011, "d": 0.017}, "isotropic_a_MHz": {"HSE06": 1.68, "DD-PBE0": 1.45, "r²SCAN": 0.78, "PBEsol": 0.68}, "axial_b_MHz": {"HSE06": 0.56, "DD-PBE0": 0.54, "r²SCAN": 0.49, "PBEsol": 0.49}, "principal_values_in_HSE06_MHz": [2.79, 1.12, 1.12], "axis_of_b_in_HSE06": "0.58 -0.58 0.58", "quadrupole_coupling_eQVzz/h_MHz": {"HSE06": 5.04, "DD-PBE0": 5.18, "r²SCAN": 5.64, "PBEsol": 5.8}, "η_in_HSE06": 0.0}, {"nucleus": "¹³C", "count": 3, "role": "the one with the most spin in HSE06", "place_Å": "1.94 -1.94 -0.13", "neighbours": "3 C at 1.50 to 1.51 Å and 1 Sn at 2.01 Å", "spin_on_each_atom": {"HSE06": 0.227, "DD-PBE0": 0.214, "r²SCAN": 0.199, "PBEsol": 0.177}, "spin_in_its_sphere_in_HSE06": {"s": 0.01, "p": 0.15}, "isotropic_a_MHz": {"HSE06": 19.0, "DD-PBE0": 16.5, "r²SCAN": 21.4, "PBEsol": 10.7}, "core's_part_of_a_in_HSE06_MHz": -16.6, "axial_b_MHz": {"HSE06": 13.7, "DD-PBE0": 12.9, "r²SCAN": 12.3, "PBEsol": 10.5}, "principal_values_in_HSE06_MHz": [46.4, 5.68, 4.96], "axis_of_b_in_HSE06": "-0.56 0.56 0.60"}, {"nucleus": "¹³C", "count": 3, "place_Å": "-0.94 -1.17 -0.94", "from_the_nearest_atom_with_the_most_spin_Å": 3.1, "neighbours": "3 C at 1.49 to 1.62 Å, 1 Mg at 1.87 Å and 1 Sn at 2.29 Å", "spin_on_each_atom": {"HSE06": 0.164, "DD-PBE0": 0.158, "r²SCAN": 0.148, "PBEsol": 0.139}, "spin_in_its_sphere_in_HSE06": {"s": 0.009, "p": 0.11}, "isotropic_a_MHz": {"HSE06": 21.0, "DD-PBE0": 19.1, "r²SCAN": 21.4, "PBEsol": 14.6}, "core's_part_of_a_in_HSE06_MHz": -12.0, "axial_b_MHz": {"HSE06": 10.1, "DD-PBE0": 9.78, "r²SCAN": 9.34, "PBEsol": 8.41}, "principal_values_in_HSE06_MHz": [41.3, 10.9, 10.8], "axis_of_b_in_HSE06": "0.54 0.65 0.54"}, {"nucleus": "¹³C", "count": 3, "place_Å": "3.61 -3.61 0.03", "from_the_nearest_atom_with_the_most_spin_Å": 2.37, "neighbours": "4 C at 1.53 to 1.55 Å", "spin_on_each_atom": {"HSE06": 0.022, "DD-PBE0": 0.021, "r²SCAN": 0.022, "PBEsol": 0.02}, "spin_in_its_sphere_in_HSE06": {"s": 0.002, "p": 0.016}, "isotropic_a_MHz": {"HSE06": 5.23, "DD-PBE0": 4.86, "r²SCAN": 5.73, "PBEsol": 3.9}, "core's_part_of_a_in_HSE06_MHz": -1.66, "axial_b_MHz": {"HSE06": 1.62, "DD-PBE0": 1.58, "r²SCAN": 1.6, "PBEsol": 1.42}, "principal_values_in_HSE06_MHz": [8.47, 3.62, 3.61], "axis_of_b_in_HSE06": "0.62 -0.62 -0.49"}, {"nucleus": "¹³C", "count": 6, "place_Å": "1.83 -3.64 -1.78", "from_the_nearest_atom_with_the_most_spin_Å": 2.37, "neighbours": "4 C at 1.52 to 1.55 Å", "spin_on_each_atom": {"HSE06": 0.023, "DD-PBE0": 0.022, "r²SCAN": 0.023, "PBEsol": 0.021}, "spin_in_its_sphere_in_HSE06": {"s": 0.002, "p": 0.017}, "isotropic_a_MHz": {"HSE06": 4.5, "DD-PBE0": 4.16, "r²SCAN": 4.9, "PBEsol": 3.27}, "core's_part_of_a_in_HSE06_MHz": -1.76, "axial_b_MHz": {"HSE06": 1.71, "DD-PBE0": 1.67, "r²SCAN": 1.7, "PBEsol": 1.51}, "principal_values_in_HSE06_MHz": [7.92, 2.88, 2.71], "axis_of_b_in_HSE06": "-0.43 0.63 0.64"}, {"nucleus": "¹³C", "count": 6, "place_Å": "0.94 0.91 2.77", "from_the_nearest_atom_with_the_most_spin_Å": 1.51, "neighbours": "4 C at 1.51 to 1.56 Å", "spin_on_each_atom": {"HSE06": 0.011, "DD-PBE0": 0.012, "r²SCAN": 0.011, "PBEsol": 0.014}, "spin_in_its_sphere_in_HSE06": {"s": -0.001, "p": 0.007}, "isotropic_a_MHz": {"HSE06": -4.13, "DD-PBE0": -3.65, "r²SCAN": -3.17, "PBEsol": -2.41}, "core's_part_of_a_in_HSE06_MHz": -0.91, "axial_b_MHz": {"HSE06": 1.15, "DD-PBE0": 1.14, "r²SCAN": 1.15, "PBEsol": 1.06}, "principal_values_in_HSE06_MHz": [-5.72, -4.85, -1.83], "axis_of_b_in_HSE06": "0.01 0.79 0.61"}, {"nucleus": "¹³C", "count": 3, "place_Å": "2.71 -2.71 0.90", "from_the_nearest_atom_with_the_most_spin_Å": 1.5, "neighbours": "4 C at 1.50 to 1.55 Å", "spin_on_each_atom": {"HSE06": 0.003, "DD-PBE0": 0.004, "r²SCAN": 0.004, "PBEsol": 0.008}, "spin_in_its_sphere_in_HSE06": {"s": -0.001}, "isotropic_a_MHz": {"HSE06": -4.66, "DD-PBE0": -4.16, "r²SCAN": -4.0, "PBEsol": -2.92}, "core's_part_of_a_in_HSE06_MHz": -0.16, "axial_b_MHz": {"HSE06": 0.72, "DD-PBE0": 0.72, "r²SCAN": 0.72, "PBEsol": 0.7}, "principal_values_in_HSE06_MHz": [-5.43, -5.34, -3.21], "axis_of_b_in_HSE06": "0.62 -0.62 -0.49"}], "zero_field_splitting": {"about": "It's for H = D(Sz² − S(S+1)/3) + E(Sx² − Sy²), and has only the electrons' magnetic dipole interaction, in one spin-polarised determinant. That leaves out spin–orbit coupling, which matters beside heavier atoms, or where two spins share one atom or a diatomic. It isn't corrected for spin contamination, which can change it by tens of per cent. A D or an E under about 150 MHz can be wholly the supercell's, and where E is near D/3, D's sign means little. Unless symmetry makes it zero, a small E beside a large D is rough, and is given only as a bound. It missed its check against 8 measured centres in diamond, SiC and h-BN: HSE06's median error in D's size was 42%, with 6 too large, and PBEsol's was 23%.", "D_MHz": {"HSE06": 863, "DD-PBE0": 783, "r²SCAN": 738, "PBEsol": 605}, "size_of_E_MHz": {"HSE06": 0, "DD-PBE0": 0, "r²SCAN": 0, "PBEsol": 0}, "axis_in_HSE06": "0.58 -0.58 0.58"}, "agreement_between_methods": {"about": "Each is against HSE06. The overlap is 1 − Σ|s − s′|/Σ(|s| + |s′|) over all atoms, and is 1 where their spins are the same. The counts and the mean are over the shells above that have a principal value of 5 MHz or more in HSE06, and the mean is of the changes' sizes, in the principal value whose axis lies nearest to that of HSE06's largest.", "DD-PBE0": {"overlap_of_the_atoms'_spins": 0.97, "shells_with_the_same_sign_of_a": "7 of 7", "same_strongest_shell": true, "mean_change_in_the_largest_principal_value_percent": 9}, "r²SCAN": {"overlap_of_the_atoms'_spins": 0.93, "shells_with_the_same_sign_of_a": "7 of 7", "same_strongest_shell": true, "mean_change_in_the_largest_principal_value_percent": 8}, "PBEsol": {"overlap_of_the_atoms'_spins": 0.88, "shells_with_the_same_sign_of_a": "7 of 7", "same_strongest_shell": true, "mean_change_in_the_largest_principal_value_percent": 31}}, "host_crystal": {"space_group": "Fd-3m", "primitive_cell_Å": ["0.0000 1.7799 -1.7799", "-1.7799 -1.7799 0.0000", "0.0000 1.7799 1.7799"], "supercell_matrix": [[-3, 0, 3], [-3, 0, -3], [-3, -6, -3]], "nearest_image_Å": 10.7}, "run_times": ["a rough start in PBEsol or PBEsol+U, an HSE06 relaxation, and the couplings in HSE06 and then in the three other methods, in VASP (216 atoms): 5,902 s on 16 vCPUs (AMD EPYC)."]}